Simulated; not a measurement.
{"formula": "PrCoSi", "space_group": "P4/nmm", "property": "shifts of the vibrations at Γ with pressure", "method": {"name": "harmonic modes at Γ, from force constants by displacements in r²SCAN+rVV10, in cells with 2% less and more volume, with the shape and atoms relaxed, in the same magnetic order", "program": "Our DFT code, with our own scripts for the modes and their slopes", "known_error": "In our only test on a metal, Sb, the slope was nearly twice the measured one, while in 14 insulators without moments, half of 62 measured slopes, all under 10 cm⁻¹ per GPa, were met within 0.4."}, "notes": ["A Grüneisen parameter is −d ln ν/d ln V, and a slope is that times the frequency over the bulk modulus, both at zero pressure and 0 K.", "In our tests, two codes' Grüneisen parameters differed by up to 0.15 for lines above 170 cm⁻¹, and mostly by up to 0.4 for those from 90 to 150, and none under 90 was compared. For a line near 90 cm⁻¹ that pressure softens fast, they were −5.9 and −4.4.", "In our tests on 20 non-magnetic metals in r²SCAN, 1.5 times the k-points along each axis changed the highest line's Grüneisen parameter by 3% or less in 18, and by 10 and 14% in the other two.", "The magnetic order lowers the symmetry, and so splits some lines. Their means are given.", "The k-points can move a metal's low modes far: in our tests a denser mesh raised one by half in one metal, and made a large imaginary one real in another.", "Our tests of these vibrations against measurement had no crystal with a partly filled 4f shell in the core.", "The remaining notes are on the crystal's structure and ground state.", "Pr is calculated as trivalent, with its 4f electrons held in the core, so their moment and levels are left out. Its PAW file is pslibrary's, regenerated with an added f projector that was set by agreement with VASP.", "r²SCAN+rVV10 can give a metal moments that are too large, or that the real one lacks, and can choose the wrong order."], "caution": "Some of these results are doubtful; see the notes after them.", "structure": {"origin_choice": 2, "cell": {"a": 4.028, "c": 7.081}, "sites": [["Pr", "2c", 0.25, 0.25, 0.3122], ["Co", "2a", 0.75, 0.25, 0], ["Si", "2c", 0.25, 0.25, 0.8354]], "relaxed_in": "r²SCAN+rVV10", "starting_structure": "a calculated one from the Materials Project"}, "values": {"highest_mode_slope_cm-1_per_GPa": 3.4, "highest_mode_gruneisen_parameter": 0.6, "least_gruneisen_parameter_of_modes_from_50_cm-1": 0.3, "modes": [{"frequency_cm-1": 104, "symmetry": "Eg", "allowed_in": "Raman", "gruneisen_parameter": 0.7, "slope_cm-1_per_GPa": 1.2, "kinetic_energy_and_motion": "Pr 97%"}, {"frequency_cm-1": 131, "symmetry": "A1g", "allowed_in": "Raman", "gruneisen_parameter": 1.0, "slope_cm-1_per_GPa": 2.1, "kinetic_energy_and_motion": "Pr 100%"}, {"frequency_cm-1": 167, "symmetry": "Eu", "allowed_in": "infrared", "gruneisen_parameter": 0.6, "slope_cm-1_per_GPa": 1.5, "kinetic_energy_and_motion": "Co 58%, Pr 36%"}, {"frequency_cm-1": 167, "symmetry": "A2u", "allowed_in": "infrared", "gruneisen_parameter": 0.9, "slope_cm-1_per_GPa": 2.5, "kinetic_energy_and_motion": "Co 51%, Pr 38%"}, {"frequency_cm-1": 213, "symmetry": "B1g", "allowed_in": "Raman", "gruneisen_parameter": 0.6, "slope_cm-1_per_GPa": 2.0, "kinetic_energy_and_motion": "Co 100%"}, {"frequency_cm-1": 214, "symmetry": "Eg", "allowed_in": "Raman", "gruneisen_parameter": 0.3, "slope_cm-1_per_GPa": 1.0, "kinetic_energy_and_motion": "Co 82%, Si 17%"}, {"frequency_cm-1": 320, "symmetry": "A1g", "allowed_in": "Raman", "gruneisen_parameter": 0.73, "slope_cm-1_per_GPa": 3.7, "kinetic_energy_and_motion": "Si 100%; stretches Co–Si"}, {"frequency_cm-1": 332, "symmetry": "A2u", "allowed_in": "infrared", "gruneisen_parameter": 0.46, "slope_cm-1_per_GPa": 2.4, "kinetic_energy_and_motion": "Si 76%, Co 24%; stretches Co–Si"}, {"frequency_cm-1": 345, "symmetry": "Eu", "allowed_in": "infrared", "gruneisen_parameter": 0.7, "slope_cm-1_per_GPa": 3.8, "kinetic_energy_and_motion": "Si 82%, Co 16%; stretches Co–Si"}, {"frequency_cm-1": 355, "symmetry": "Eg", "allowed_in": "Raman", "gruneisen_parameter": 0.6, "slope_cm-1_per_GPa": 3.4, "kinetic_energy_and_motion": "Si 80%, Co 18%; stretches Co–Si"}], "bulk_modulus_GPa": 63, "percent_change_of_axes_for_1_percent_of_volume": {"a": 0.12, "c": 0.76}}, "ground_state": {"method": "r²SCAN+rVV10", "program": "our DFT code", "energy_above_hull_meV_per_atom": 0, "magnetic_order_without_4f_moments": "antiferromagnetic"}, "notes_on_the_results": {"notes": ["If it's really a metal, free electrons largely hide the infrared lines.", "A separate calculation of its harmonic spectrum, by frozen waves, found no imaginary mode at its own wavevectors.", "The remaining notes are on the crystal's structure and ground state.", "Learned potentials relaxed some other structures of this formula and put them higher, and DFT didn't calculate them, so one may still be lower.", "In its magnetic order, a distortion strains the crystal by up to 0.9%, which is averaged out in the structure that is given."]}, "run_times": {"this_property": ["Our DFT code, r²SCAN+rVV10 relaxation in a fixed cell, 8 runs (12 atoms, 360 k-points, spin-polarised): from 14 s to 91 s (both of those: 2 steps) on 16 vCPUs, summing to 6.3 min.", "Our DFT code, r²SCAN+rVV10 finite-difference Γ-point phonons with their ground state, 3 runs (12 atoms, 360 k-points, spin-polarised): 8.7 to 22 min each on 16 vCPUs, summing to 50 min.", "Together these used 15 vCPU-hours."]}}